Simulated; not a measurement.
{"formula": "Sr3Fe2O5", "space_group": "Immm", "property": "Bader charges", "method": {"name": "r²SCAN+U (U = 2.5 eV on Fe), with Bader's analysis of the density", "program": "our DFT code", "known_error": "In our tests on over 100 crystals, our DFT code's and VASP's mean charges of an element differed by 0.01 e in the median, and by about 0.3 e at most, in perchlorates, where our DFT code's match a calculation with all the electrons."}, "notes": ["A Bader charge is not an oxidation state: in a salt it's usually smaller, and in an alloy it also counts how the atoms share the space.", "Our own script averages the atoms' charges, and gives any maximum of the density on a bond between two like atoms of a non-metal or metalloid to those atoms.", "The remaining notes are on the crystal's structure and ground state.", "In our tests on oxides, the gap in r²SCAN with a U missed measured ones by 0.5 eV on average, and was about as often too wide as too narrow.", "r²SCAN+U can choose the wrong magnetic order, or give one to a crystal that really has none."], "caution": "The crystal's structure or ground state is in some doubt; see the notes after the results.", "values": {"mean_charges_e": {"Sr": 1.56, "Fe": 1.24, "O": -1.43}, "mean_basin_volumes_Å3": {"Sr": 16.2, "Fe": 12.7, "O": 14.3}}, "structure": {"cell": {"a": 3.501, "b": 3.971, "c": 20.941}, "sites": [["Sr", "2a", 0, 0, 0], ["Sr", "4i", 0, 0, 0.1878], ["Fe", "4i", 0, 0, 0.4036], ["O", "2c", 0.5, 0.5, 0], ["O", "4i", 0, 0, 0.3073], ["O", "4j", 0.5, 0, 0.0956]], "relaxed_in": "r²SCAN+U (U = 2.5 eV on Fe)", "starting_structure": "a calculated one from the Materials Project"}, "ground_state": {"method": "r²SCAN+U", "program": "our DFT code", "energy_above_hull_meV_per_atom": 15, "magnetic_order": "antiferromagnetic"}, "notes_on_the_results": {"notes": ["The remaining notes are on the crystal's structure and ground state.", "The lowest calculated mixture of competing phases rests on the fitted energy of Fe, with which that metal's compounds are usually off by 0.1 eV for each of its atoms, and seldom by over 0.3. Alloys and other metal-rich compounds of Fe are left out in r²SCAN+U, and one of them might lower the mixture."]}, "run_times": {"this_property": ["Our DFT code, r²SCAN+U single point with Bader charges (20 atoms, 162 k-points, spin-polarised): 30 s on 16 vCPUs (AMD EPYC)."]}}